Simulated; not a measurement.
{"formula": "BaP10", "space_group": "Cmc2_1", "property": "point defect", "of": {"defect": "Ge on P's site", "site": ["P", "4a", 0, 0.4087, 0.2234]}, "method": {"name": "DD-RSH-CAM supercell at one k-point, with the atoms held where r²SCAN left them after a search in PBEsol, and corrected for its size", "program": "VASP 6.6.1, with our DFT code for the band gap and the permittivities, and pydefect 0.10.1 for the correction", "known_error": "Four deep acceptors' levels were 0.4 to 1.2 eV deeper than measured."}, "notes": ["Only the nearest neighbours are listed, so longer bonds may be left out.", "The remaining notes are on the crystal's structure and ground state.", "The gap in r²SCAN is typically 20 to 30% too narrow, by our tests."], "caution": "Some of these results are doubtful; see the notes after them.", "structure": {"cell": {"a": 6.485, "b": 12.864, "c": 12.119}, "sites": [["Ba", "4a", 0, 0.1868, 0], ["P", "4a", 0, 0.0682, 0.4482], ["P", "4a", 0, 0.0907, 0.726], ["P", "4a", 0, 0.1879, 0.5779], ["P", "4a", 0, 0.3901, 0.4005], ["P", "4a", 0, 0.4087, 0.2234], ["P", "4a", 0, 0.4471, 0.9404], ["P", "8b", 0.2453, 0.3746, 0.8409], ["P", "8b", 0.2496, 0.0228, 0.1906]], "relaxed_in": "r²SCAN", "starting_structure": "a calculated one from the Materials Project"}, "values": {"host_band_gap_eV": 2.04, "stable_charges": [1, 0, -1], "transition_levels": [{"charges": "+1/0", "above_valence_band_eV": 0.67, "below_conduction_band_eV": 1.36}, {"charges": "0/-1", "above_valence_band_eV": 0.85, "below_conduction_band_eV": 1.19}]}, "ground_state": {"method": "r²SCAN", "program": "our DFT code", "energy_above_hull_meV_per_atom": 0, "magnetic_order": "none"}, "notes_on_the_results": {"notes": ["Charges from +1 to −1 were calculated, in a supercell of 66 atoms whose images lie 11.7 Å apart. There, at one mean-value k-point, away from Γ, VASP relaxed eleven defect structures with PBEsol, and then, with r²SCAN, the best at each charge that the defect held. A relaxation stops, often at its first step in the second functional, once it is predicted to gain under 4 meV more in the first or 8 meV in the second, and that gain is counted. One that runs out of steps may have up to 50 meV left. The size correction (after Kumagai and Oba) uses a static permittivity of 10.1 to 14.3 by axis. Of three sites it is on the one that is lowest at a charge of −1, by 0.25 and 0.36 eV in PBEsol. Its other charges were started only there, and on another site its levels may differ. Of the eight sites that P has, only three were calculated.", "VASP then ran DD-RSH-CAM on three of the defect's structures and on the perfect cell, with the atoms held. Those are the states that were stable in r²SCAN or might become so, and the hybrid hasn't tested any other charge. The valence-band top is the perfect cell's highest level, moved by r²SCAN's step from its k-point to the true top, and the gap of 2.0 eV is DD-RSH-CAM's by our DFT code. DD-RSH-CAM's share of exact exchange falls from 100% at short range to 12% at long range, which is the inverse of the crystal's electronic permittivity, and is half way between at 0.4 Å.", "As the Fermi level rises through the gap, the defect's charge goes from +1 to 0, then −1. (+1/0) lies 0.67 eV above the valence-band top and 1.36 eV below the conduction-band bottom. (0/−1) lies 0.85 eV above the valence-band top and 1.19 eV below the conduction-band bottom.", "Counting from the valence-band top, the study from r²SCAN's energies, in HSE06's gap of 1.9 eV, has (+1/0) at 0.60 eV; (0/−1) at 0.83 eV. That puts (+1/0) 1.35 eV and (0/−1) 1.11 eV below HSE06's conduction-band bottom.", "At a charge of −1, it has 3 P at 2.36 to 2.43 Å, where P had 3 P at 2.16 to 2.22 Å, and lies 0.3 Å off the site. At a charge of 0, with one unpaired electron and 37% of the atoms' spin on one Ge, it has 3 P at 2.37 to 2.40 Å, where P had 3 P at 2.16 to 2.22 Å, and lies 0.3 Å off the site. At a charge of +1, it has 4 P at 2.36 to 2.81 Å, where P had 3 P at 2.16 to 2.22 Å, and lies 0.7 Å off the site.", "The charge 0 is stable by only 0.09 eV, which is within this method's error, so it may not be stable at all."]}, "run_times": {"this_property": ["Our DFT code, r²SCAN DFPT permittivity and Born charges with their ground state (22 atoms, 48 k-points, further k-points of its own for the field's response): 2.0 min on 16 vCPUs (AMD EPYC).", "Our DFT code, RPA@r²SCAN dielectric matrix at one q-point with its ground state (22 atoms, 3 k-points, 2,109 empty bands, 100 eV screening cutoff): 4.4 min on 16 vCPUs (AMD EPYC).", "Our DFT code, DD-RSH-CAM single point (22 atoms, 75 k-points): 4.1 min on 32 vCPUs (AMD EPYC).", "Our DFT code, DD-RSH-CAM's screened stand-in single point with band energies (22 atoms, 75 k-points, bands at 5 k-points): 6.5 min on 32 vCPUs (AMD EPYC).", "Our DFT code, r²SCAN single point (22 atoms, 24 k-points): 17 s on 4 vCPUs (Intel Xeon 6975P-C).", "Our DFT code, HSE06 single point with band energies (22 atoms, 75 k-points, bands at 5 k-points): 7.6 min on 32 vCPUs (Intel Xeon).", "Our DFT code, r²SCAN single point with band energies (22 atoms, 75 k-points, bands at 4 k-points): 14 s on 4 vCPUs (AMD EPYC 9R45).", "Our DFT code, r²SCAN DFPT Γ-point phonons, permittivity and Born charges with their ground state (22 atoms, 48 k-points, further k-points of its own for the field's response): 2.4 min on 16 vCPUs (AMD EPYC).", "pydefect, finite-size charge corrections, 12 runs: 2 to 3 s each on 4 vCPUs, summing to 27 s.", "Its runs, timed or not, include those on the perfect crystal, and the semilocal search for the defect's structures."]}}